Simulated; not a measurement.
{"formula": "Eu2Zn2P3", "space_group": "C2/m", "property": "Mössbauer parameters", "of": {"nucleus": "151Eu"}, "method": {"name": "r²SCAN", "program": "dft", "known_error": "In our tests its isomer shifts missed 26 measured ones by 1.3 mm/s on average, of a range of 14."}, "notes": ["The parameters are for atoms at rest. Velocities are for the γ ray of 21.54 keV. The coupling is eQVzz, for the ground level's tabulated quadrupole moment Q of +903 mb (Stone, IAEA, INDC(NDS)-0833, 2021). A site's number counts its element's sites in the structure's order.", "The isomer shift is against EuF₃, from the density at the nucleus by a straight line that is fitted to the measured shifts of 26 sites. It spreads the shifts of Eu(II) about half as widely again as they are measured. For Eu(III) it has held only in oxides and a fluoride. Beside Cl and Br, r²SCAN left that ion partly divalent, and its shift 4 mm/s too low. We haven't compared this nucleus's calculated couplings with measured ones.", "Spin–orbit coupling is left out, which can move the gradients at and beside Eu. In our tests it moved some heavy elements' by next to nothing, and Bi's in Bi₂Se₃ by over half.", "The gradients are those of the magnetic state, whose order, uneven filling of the orbitals or slight distortion can give a site a gradient or an asymmetry that the structure's symmetry forbids.", "In a metal, Eu that is really trivalent or of intermediate valence can come out too nearly divalent, with a shift that is several mm/s too low.", "The remaining notes are on the crystal's structure and ground state.", "r²SCAN can make the volume of a compound of divalent Eu 5% too small.", "r²SCAN can choose the wrong magnetic order in a metal."], "caution": "The crystal's structure or ground state is in some doubt; see the notes after the results.", "values": {"sites": {"Eu1": {"isomer_shift_mm_per_s": -10.3, "quadrupole_coupling_mm_per_s": 5.7, "Vzz_1e21_V_per_m2": 4.54, "asymmetry": 0.54, "Vzz_axis": "at 70° to its shortest bond (to P)"}, "Eu2": {"isomer_shift_mm_per_s": -9.2, "quadrupole_coupling_mm_per_s": 5.39, "Vzz_1e21_V_per_m2": 4.29, "asymmetry": 0.7, "Vzz_axis": "along b"}}, "mean_isomer_shift_mm_per_s": -9.7}, "structure": {"cell": {"a": 15.428, "b": 4.095, "c": 11.436, "beta": 126.58}, "sites": [["Eu", "4i", 0.1068, 0, 0.4502], ["Eu", "4i", 0.2299, 0, 0.8332], ["Zn", "4i", 0.0906, 0, 0.1527], ["Zn", "4i", 0.4567, 0, 0.1828], ["P", "4i", 0.1117, 0, 0.9599], ["P", "4i", 0.3483, 0, 0.7026], ["P", "4i", 0.4274, 0, 0.38]], "relaxed_in": "r²SCAN", "starting_structure": "a measured one from the Crystallography Open Database"}, "ground_state": {"method": "r²SCAN", "program": "dft", "energy_above_hull_meV_per_atom": 0, "magnetic_order": "ferromagnetic"}, "notes_on_the_results": {"notes": ["No hyperfine field is given, since in our tests at Eu and Gd its contact part was 3 to 8 times the whole measured field.", "The remaining notes are on the crystal's structure and ground state.", "r²SCAN puts europium's filled 4f states too high, which often closes a gap, and then makes its magnetic order unreliable. In that functional the crystal's electrons nearly fill whole bands, so the real one may well be a semiconductor."]}, "run_times": {"this_property": ["r²SCAN single point with electric field gradients, 2 runs (14 atoms, spin-polarised): 69 s (300 k-points) and 2.5 min (735 k-points) on 16 vCPUs (AMD EPYC)."]}}